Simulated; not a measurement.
{"formula": "Cs3U2O7", "space_group": "Cmcm", "property": "magnetic ground state among collinear orders", "method": {"name": "r²SCAN+U (U = 1 eV on uranium)", "program": "dft", "known_error": "On oxides and halides of Ce and uranium we have tested it on only two measured magnets, which are too few to give its error."}, "notes": ["The moments are spins alone, and a site's is that within a sphere whose radius is about 0.4 of its atom's shortest bond.", "A label such as U1 counts that element's sites, in the structure's order.", "The values with spin–orbit coupling rest on a further run, with no atom moved and the spins started along c. All the others leave it out. A small change in an actinide's spin doesn't show that the coupling matters little.", "The moments on uranium are the spins alone, without the orbital moment, which opposes the spin and is usually as large or larger. The real moments on uranium, and their order, may be quite different, or they may vanish.", "In our tests on UO₂, CeO₂ and CeF₃, the gap in r²SCAN+U was about 1 to 3 eV too narrow (against the measured gaps in Chen and Kaltsoyannis, J. Phys. Chem. C 126, 11426, 2022; Lukens et al., Chemical Science, 2023; and Itoh et al., Journal of Luminescence, 2009).", "With spin–orbit coupling a gap in r²SCAN+U is usually too narrow, so it needn't be nearer the real one than the gap without.", "With a U, an order of the f orbitals can distort a crystal far more than it really does."], "caution": "Some of these results are doubtful; see the notes after them.", "values": {"magnetic_order": "ferromagnetic", "net_moment_μB_per_formula_unit": 1.0, "magnetisation_T": 0.05, "site_moments_μB": {"U1": 0.85, "O1": -0.04}, "with_spin_orbit": {"sizes_of_spin_moments_μB": {"U": {"from": 0.02, "to": 0.78}}, "net_spin_moment_μB_per_formula_unit": 0.94}, "without_it_on_the_same_k_points": {"sizes_of_spin_moments_μB": {"U": {"from": 0.02, "to": 0.85}}, "net_spin_moment_μB_per_formula_unit": 1.0}}, "structure": {"cell": {"a": 6.204, "b": 23.999, "c": 6.205}, "sites": [["Cs", "4c", 0, 0.0585, 0.25], ["Cs", "4c", 0, 0.2501, 0.25], ["Cs", "4c", 0, 0.4423, 0.25], ["U", "4c", 0, 0.6567, 0.25], ["U", "4c", 0, 0.8416, 0.25], ["O", "4c", 0, 0.5749, 0.25], ["O", "4c", 0, 0.7567, 0.25], ["O", "4c", 0, 0.9217, 0.25], ["O", "16h", 0.248, 0.1571, 0.5015]], "relaxed_in": "r²SCAN+U (U = 1 eV on uranium)", "starting_structure": "a calculated one from the Alexandria database"}, "ground_state": {"method": "r²SCAN+U", "program": "dft", "energy_above_hull_meV_per_atom": 25}, "notes_on_the_results": {"notes": ["By their coarse meshes of k-points, the list's energies can be several meV off.", "The crystal's relaxation began in space group I4/mmm with 12 atoms in the primitive cell, and didn't keep that symmetry.", "This is the lowest state found from 13 collinear starts. The list's distances and energies, per magnetic atom, are from rougher runs with fewer k-points, on the structure relaxed from parallel spins. With the full k-points, and relaxed only where that promised a gain, the best other state lies 372 meV per magnetic atom higher. The list leaves out further states, from −1.1 up. In the list, the states at −6.0, −1.3, −1.2 and 0 are metals. The atoms that count as magnetic here are half of the U.", "The electrons with a U may settle in several states, and this is the lowest that a search found in this cell. The orbitals with a U have less symmetry than the starting structure, and the atoms were free to follow."]}}